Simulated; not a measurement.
{"material": "Bi2Ge3Te6", "space_group": "R3m (160)", "method": "Plane-wave PAW DFT in our DFT code, on a perfect, fully ordered crystal, which may really be disordered, or stable only at another pressure or temperature. The main method, r²SCAN, relaxed it at 0 K within its space group, and searched its primitive cell for a lower electronic or magnetic state. Its Fermi surface is in r²SCAN, PBEsol, LAK (the meta-GGA of Lebeda, Aschebrock and Kümmel), HSE06 and r²SCAN with spin–orbit coupling, all from that structure and any moments, with no further search. Spin–orbit coupling is left out unless it's named. The interpolated bands were cut into sheets at a row of energies, for a thermal mean at 295 K, and Chambers's formula was summed over the electrons' semiclassical orbits on them, without magnetic breakdown. Except in any section on phonons, the scattering isn't calculated. Every state is assumed to have either the same mean free path λ or the same relaxation time, whose size then cancels from the weak-field Hall coefficient. In r²SCAN with spin–orbit coupling the sheets are the program's coarser ones, since the run with the usual ones failed. The Hall tensors for assumed scattering in r²SCAN with spin–orbit coupling, at 295 K, and any bands' parts of them, come instead from further runs, in which our own code summed the weak-field limit of Chambers's formula over the sheets' triangles, with no orbits. Those sheets were cut at the usual accuracy.", "definitions": "The Hall tensor R is that of E = (R B) × J, and is negative for electrons. Its mean is a third of its trace. The Hall density is 1/|eR|, from that mean, and counts the carriers only for a single round pocket. ρλ is the resistivity times an equal path, and its mean is that of the mean conductivity. The Hall mobility is the size of the mean R over the mean resistivity, so in an anisotropic metal it mixes directions. It's left out where the anisotropy is extreme, or puts it above the mobility for every choice of axes. The ballistic conductance is per area of the named plane. x lies along a, y in the plane of a and b, and z at right angles to both.", "tests": "Our tests, as shares of a Hall tensor's largest component (or of 0.5e-10 m³/C, if that is more), for assumed scattering: in the main method, finer meshes and sheets moved about 4,000 metals' tensors at 0 K by a median 0.3%, about one in 100 by over 10%, and the worst by 56%. Our own sum over the triangles stands in for the orbits where the usual sheets failed, where ρλ differs over tenfold between directions, or where the tensors at 0 and 295 K lie very far apart. In PBEsol, VASP with BoltzTraP2 repeated 131 cells of up to 8 atoms within a median 2.5% for equal paths and 5% for equal times, though a tenth were over about 20% off, and the worst 73%. The finer settings moved the mean transverse magnetoresistance at 100 T nm by a median 0.3% of itself and up to 20%, where it's over 0.001%. HSE06's k-mesh is twice as coarse as the others', and neither it nor the phonons' meshes were tested.", "lab_check": "Our Hall coefficients missed their lab check, which was fixed beforehand for equal paths. In 15 nonmagnetic compounds at room temperature, two of them silicides and none an aluminide, the main method's differed from the measured ones by a median 59%, with one sign wrong, and 5 of 14 elements' signs were wrong too. For equal times the compounds' differed by 57%, with no sign wrong. With the phonons' own scattering they differed by 39%, with no sign wrong, in the 14 that gave a value. Most of the measurements are of films or were read off figures, and three doubtful ones were left out. Other studies of three of our worst misses, which we looked for only afterwards, differ from those used by up to tenfold and lie nearer to ours, so these figures may overstate our errors up to twofold.", "doubts": ["Dispersion may matter to its structure, and was left out, so any weakly bound layers or chains may lie too far apart.", "Some of these results are doubtful; see the notes after them."], "with_the_phonons'_scattering": "Its phonons weren't calculated, so its stability is unchecked too.", "Hall_coefficient_at_295_K_for_assumed_scattering_1e-10_m3_C": {"r²SCAN": {"equal_mean_free_paths": {"field along a": -644.0, "field along c": 16.7, "mean": -424.0}, "equal_relaxation_times": {"field along a": -711.0, "field along c": -86.9, "mean": -503.0}}, "PBEsol": {"equal_mean_free_paths": {"field along a": -172.0, "field along c": 17.8, "mean": -109.0}, "equal_relaxation_times": {"field along a": -212.0, "field along c": 1.3, "mean": -141.0}}, "HSE06": {"equal_mean_free_paths": {"field along a": -839.0, "field along c": -24.8, "mean": -568.0}, "equal_relaxation_times": {"field along a": -923.0, "field along c": -151.0, "mean": -665.0}}, "r²SCAN with spin–orbit coupling": {"equal_mean_free_paths": {"field along a": -509.0, "field along c": 492.0, "mean": -175.0}, "equal_relaxation_times": {"field along a": -235.0, "field along c": 694.0, "mean": 75.0}}}, "no_result": {"LAK": "It has a gap, or at least no Fermi surface that could be resolved at 0 K."}, "its_mean_for_equal_paths": {"sign": "All 4 methods with a value have it negative, though they share that assumption.", "range_across_methods_1e-10_m3_C": 459.0, "as_percent_of_their_mean_size": 140.0, "equal_times_give_the_opposite_sign_in": ["r²SCAN with spin–orbit coupling"]}, "from_that_mean": {"r²SCAN": {"sign": "as of electrons", "Hall_density_1e22_per_cm3": 0.0147, "Hall_density_per_atom": 0.00467, "Hall_mobility_for_each_nm_of_path_cm2_V_s": 13.2}, "PBEsol": {"sign": "as of electrons", "Hall_density_1e22_per_cm3": 0.0574, "Hall_density_per_atom": 0.0182, "Hall_mobility_for_each_nm_of_path_cm2_V_s": 8.1}, "HSE06": {"sign": "as of electrons", "Hall_density_1e22_per_cm3": 0.011, "Hall_density_per_atom": 0.00348, "Hall_mobility_for_each_nm_of_path_cm2_V_s": 14.3}}, "by_band_in_r²SCAN_for_equal_paths": {"about": "The bands near the Fermi level, upwards in energy, but for those with next to no part. Two that a screw axis sticks together on a face of the zone count as one.", "bands": [{"percent_of_the_conductivity": 36.5, "part_of_the_mean_Hall_coefficient_1e-10_m3_C": 60.1}, {"percent_of_the_conductivity": 62.9, "part_of_the_mean_Hall_coefficient_1e-10_m3_C": -480.0}, {"percent_of_the_conductivity": 0.6, "part_of_the_mean_Hall_coefficient_1e-10_m3_C": -3.51}, {"percent_of_the_conductivity": 0.0, "part_of_the_mean_Hall_coefficient_1e-10_m3_C": -0.171}]}, "magnetoresistance": {"about": "The rise of the resistivity in a field, in % and to no finer than 0.001, for equal paths. It depends only on the field times the path. A mean is over fields and currents along x, y and z. These values have no lab check.", "transverse_mean": {"r²SCAN": {"100 T nm": 6.1, "1000 T nm": 140.0}, "PBEsol": {"100 T nm": 5.0, "1000 T nm": 110.0}, "HSE06": {"100 T nm": 5.7, "1000 T nm": 160.0}, "r²SCAN with spin–orbit coupling": {"100 T nm": 9.2, "1000 T nm": 220.0}}, "longitudinal_mean": {"r²SCAN": {"100 T nm": 2.0, "1000 T nm": 28.0}, "PBEsol": {"100 T nm": 1.5, "1000 T nm": 24.0}, "HSE06": {"100 T nm": 1.9, "1000 T nm": 26.0}, "r²SCAN with spin–orbit coupling": {"100 T nm": 3.3, "1000 T nm": 37.0}}, "in_r²SCAN_at_100_T_nm": {"field along x": {"current along x": 2.1, "current along y": 3.3, "current along z": 5.5}, "field along y": {"current along x": 3.2, "current along y": 2.3, "current along z": 5.6}, "field along z": {"current along x": 9.4, "current along y": 9.4, "current along z": 1.5}}}, "Fermi_surface": {"r²SCAN": {"rho_lambda_1e-16_ohm_m2": {"along a": 283.0, "along c": 445.0, "mean": 322.0}, "mean_speed_1e5_m_s": 2.59, "ballistic_conductance_1e15_S_m2": {"(0001)": 0.0174, "(10-10)": 0.0244, "(11-20)": 0.0251, "(10-11)": 0.0245}}, "PBEsol": {"rho_lambda_1e-16_ohm_m2": {"along a": 117.0, "along c": 187.0, "mean": 134.0}, "mean_speed_1e5_m_s": 3.49, "ballistic_conductance_1e15_S_m2": {"(0001)": 0.0402, "(10-10)": 0.0586, "(11-20)": 0.0602, "(10-11)": 0.0587}}, "HSE06": {"rho_lambda_1e-16_ohm_m2": {"along a": 345.0, "along c": 561.0, "mean": 396.0}, "mean_speed_1e5_m_s": 2.59, "ballistic_conductance_1e15_S_m2": {"(0001)": 0.0138, "(10-10)": 0.02, "(11-20)": 0.0205, "(10-11)": 0.0201}}, "r²SCAN with spin–orbit coupling": {"rho_lambda_1e-16_ohm_m2": {"along a": 309.0, "along c": 668.0, "mean": 377.0}, "mean_speed_1e5_m_s": 2.93, "ballistic_conductance_1e15_S_m2": {"(0001)": 0.0128, "(10-10)": 0.0219, "(11-20)": 0.0224, "(10-11)": 0.0219}}}, "at_0_K": {"Hall_coefficient_1e-10_m3_C": {"r²SCAN": {"equal_mean_free_paths": {"field along a": -894.0, "field along c": 111.0, "mean": -559.0}, "equal_relaxation_times": {"field along a": -961.0, "field along c": -99.1, "mean": -673.0}}, "PBEsol": {"equal_mean_free_paths": {"field along a": -130.0, "field along c": -59.7, "mean": -107.0}, "equal_relaxation_times": {"field along a": -194.0, "field along c": -33.6, "mean": -140.0}}, "LAK": "It has a gap, or at least no Fermi surface that could be resolved at 0 K.", "HSE06": {"equal_mean_free_paths": {"field along a": -957.0, "field along c": -125.0, "mean": -680.0}, "equal_relaxation_times": {"field along a": -1090.0, "field along c": -224.0, "mean": -800.0}}, "r²SCAN with spin–orbit coupling": {"equal_mean_free_paths": {"field along a": -1560.0, "field along c": 1630.0, "mean": -497.0}, "equal_relaxation_times": {"field along a": -343.0, "field along c": 2740.0, "mean": 686.0}}}, "largest_change_of_a_component_with_finer_meshes_and_sheets_in_r²SCAN": {"equal_mean_free_paths": {"1e-10_m3_C": 3.1, "percent_of_the_largest_component": 0.3}, "equal_relaxation_times": {"1e-10_m3_C": 5.1, "percent_of_the_largest_component": 0.5}}}, "copper_calculated_likewise": {"Hall_coefficient_at_295_K_1e-10_m3_C": {"with_the_phonons'_scattering": {"r²SCAN": -0.399, "PBEsol": -0.389, "RPBE": -0.477}, "equal_mean_free_paths": {"r²SCAN": -0.357, "PBEsol": -0.358, "LAK": -0.35, "HSE06": -0.375}, "equal_relaxation_times": {"r²SCAN": -0.452, "PBEsol": -0.453, "LAK": -0.444, "HSE06": -0.472}}, "transverse_magnetoresistance_at_100_T_nm_percent": {"r²SCAN": 0.027, "PBEsol": 0.027, "LAK": 0.027, "HSE06": 0.028}}, "structure_in_r²SCAN": {"conventional_cell": {"lengths_A": [4.2624, 4.2624, 66.4404], "angles_deg": [90.0, 90.0, 120.0]}, "primitive_vectors_A": [[2.1312, 1.2304, 22.1468], [-2.1312, 1.2304, 22.1468], [0.0, -2.4609, 22.1468]], "fractional_sites": [["Bi", 0.9996, 0.9996, 0.9996], ["Bi", 0.2689, 0.2689, 0.2689], ["Ge", 0.4496, 0.4496, 0.4496], ["Ge", 0.541, 0.541, 0.541], ["Ge", 0.7274, 0.7274, 0.7274], ["Te", 0.0817, 0.0817, 0.0817], ["Te", 0.1869, 0.1869, 0.1869], ["Te", 0.3602, 0.3602, 0.3602], ["Te", 0.6345, 0.6345, 0.6345], ["Te", 0.8036, 0.8036, 0.8036], ["Te", 0.9085, 0.9085, 0.9085]]}, "notes_on_the_results": {"doubts": ["In r²SCAN, HSE06 and r²SCAN with spin–orbit coupling its Fermi surface is small, so a slight shift of its bands or slight doping could change these values greatly.", "It has a gap, or nearly one, in LAK, so it may be no metal.", "In HSE06 the program found a gap on its coarse mesh, and warned that it may be false.", "For a field along at least one axis, the Hall coefficient's sign depends on the scattering."]}, "run_times": ["relaxation of the crystal in our DFT code, with no result as it ran out of memory: 537 s on 32 vCPUs (AMD EPYC 9755).", "r²SCAN relaxation of the crystal, with a search for lower electronic states, in our DFT code (11 atoms): 86 s on one H100.", "r²SCAN Fermi sheets at 295 K, with their orbits in a magnetic field, in our DFT code (11 atoms): 277 s on 16 vCPUs (Intel Xeon).", "r²SCAN Fermi sheets at 0 K, with their orbits in a magnetic field, in our DFT code, 2 runs (11 atoms): 116 to 746 s each on 16 vCPUs (AMD EPYC, Intel Xeon).", "PBEsol Fermi sheets at 295 K, with their orbits in a magnetic field, in our DFT code (11 atoms): 186 s on 16 vCPUs (AMD EPYC).", "PBEsol Fermi sheets at 0 K, with their orbits in a magnetic field, in our DFT code (11 atoms): 169 s on 16 vCPUs (Intel Xeon).", "LAK Fermi sheets at 295 K, with their orbits in a magnetic field, in our DFT code (11 atoms): 581 s on 16 vCPUs (Intel Xeon).", "LAK Fermi sheets at 0 K, with their orbits in a magnetic field, in our DFT code (11 atoms): 440 s on 16 vCPUs (Intel Xeon).", "HSE06 Fermi sheets at 295 K, with their orbits in a magnetic field, in our DFT code (11 atoms): 962 s on 16 vCPUs (Intel Xeon).", "HSE06 Fermi sheets at 0 K, with their orbits in a magnetic field, in our DFT code (11 atoms): 1,657 s on 16 vCPUs (Intel Xeon).", "r²SCAN with spin–orbit coupling Fermi sheets at 295 K, with their orbits in a magnetic field, in our DFT code, in which at least one calculation stopped for want of memory, 2 runs: 640 to 800 s each on 16 vCPUs (Intel Xeon).", "r²SCAN with spin–orbit coupling Fermi sheets at 295 K, with their orbits in a magnetic field, in our DFT code (11 atoms): 290 s on 32 vCPUs (Intel Xeon).", "r²SCAN with spin–orbit coupling Fermi sheets at 0 K, with their orbits in a magnetic field, in our DFT code, in which at least one calculation stopped for want of memory: 905 s on 16 vCPUs (Intel Xeon).", "r²SCAN with spin–orbit coupling Fermi sheets at 0 K, with their orbits in a magnetic field, in our DFT code (11 atoms): 720 s on 32 vCPUs (Intel Xeon).", "r²SCAN with spin–orbit coupling Fermi sheets at 295 K, for the sum over their triangles, in our DFT code, in which at least one calculation stopped for want of memory: 341 s on 16 vCPUs (AMD EPYC).", "r²SCAN with spin–orbit coupling Fermi sheets at 295 K, for the sum over their triangles, in our DFT code, in which at least one calculation stopped for want of memory (11 atoms): 465 s on 32 vCPUs (AMD EPYC).", "r²SCAN with spin–orbit coupling Fermi sheets at 295 K, for the sum over their triangles, in our DFT code (11 atoms): 1,829 s on 32 vCPUs (AMD EPYC)."]}